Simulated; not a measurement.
{"formula": "YMn2Ge2", "space_group": "I4/mmm", "property": "magnetic ground state among collinear orders", "method": {"name": "r²SCAN", "program": "dft", "known_error": "On metals of V to Ni other than oxides and halides in our tests, it told rightly whether a magnet has a net moment or is an antiferromagnet in 82 of 96, made strong magnets' net moments 14% too large on average, and gave moments to 13 of 22 that have no magnetic order."}, "notes": ["The moments are spins alone, and a site's is that within a sphere whose radius is about 0.4 of its atom's shortest bond.", "r²SCAN can give a metal moments that are too large, or that the real one lacks, and can choose the wrong order.", "r²SCAN's large moments on Mn made several metals' volumes over 5% too large in our tests."], "caution": "Some of these results are doubtful; see the notes after them.", "structure": {"cell": {"a": 4.079, "c": 10.883}, "sites": [["Y", "2a", 0, 0, 0], ["Mn", "4d", 0, 0.5, 0.25], ["Ge", "4e", 0, 0, 0.3843]], "relaxed_in": "r²SCAN", "starting_structure": "a calculated one from the Materials Project"}, "values": {"magnetic_order": "antiferromagnetic", "kind_of_order_is_decided_in_this_method": true, "net_moment_μB_per_formula_unit": 0.0, "site_moments_μB": {"Mn": [3.53, -3.53]}, "list_of_orders": [{"order": "the ground state's order (spins opposed in all of the Mn–Mn pairs at 2.89 Å and half at 5.48 Å)", "energy_meV_per_magnetic_atom": -45}, {"order": "spins opposed in all of the Mn–Mn pairs at 2.89 Å and all at 5.48 Å", "energy_meV_per_magnetic_atom": -39}, {"order": "spins opposed in half of the Mn–Mn pairs at 2.89 Å and half at 5.48 Å", "energy_meV_per_magnetic_atom": -22}, {"order": "spins opposed in all of the Mn–Mn pairs at 2.89 Å and none at 5.48 Å", "energy_meV_per_magnetic_atom": -19.6}, {"order": "parallel spins", "energy_meV_per_magnetic_atom": 0}]}, "ground_state": {"method": "r²SCAN", "program": "dft", "energy_above_hull_meV_per_atom": 0}, "notes_on_the_results": {"notes": ["By their coarse meshes of k-points, the list's energies can be several meV off.", "Spins are opposed in all of the Mn–Mn pairs at 2.88 Å and in none at 4.08 Å.", "This is the lowest state found from nine collinear starts. The list's distances and energies, per Mn, are from rougher runs with fewer k-points, on the structure relaxed from parallel spins. With the two compared states relaxed and with the full k-points, this state lies 54 meV per Mn below parallel spins. The list leaves out further states, from +21 up.", "In its magnetic order, a distortion shifts atoms by up to 0.03 Å, which is averaged out in the structure that is given."]}}